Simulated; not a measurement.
{"formula": "FeIr3", "space_group": "I4/mmm", "property": "orbital make-up of the electronic states", "method": {"name": "r²SCAN, with Löwdin's projections of the states", "program": "our DFT code", "known_error": "In our tests on 61 crystals, our DFT code and VASP agreed within 0.05 eV on a centre and 1 point on a share nine times in ten, but another choice of orbitals often changes a share by 10 to 60% of itself, and typically moves a centre by 0.1 eV, or by 0.3 for an early metal's d and 0.7 for a metal's p."}, "notes": ["Our DFT code projects the states on free atoms' orbitals, made orthogonal by Löwdin's method, and our own script averages over energy, so counts and shares are approximate.", "A shell's centre is the mean energy of the middle 80% of its filled states, over all its element's atoms, and its marks are the means around their 10% and 90% points. Its count includes its share of the bonds, so a formally empty shell has one too.", "Energies are from the Fermi level, and states are counted down to −12 eV. A shell may have gaps between its marks, so its centre is a mean and needn't be a level. Weight in a distant band can pull a mark far out, and the centre too.", "Densities of states are of both spins, and are converged to about 5%, except beside narrow peaks and in dips. Those at the Fermi level are averaged over about 0.1 eV, so beside a steep edge they take in its tail.", "The rest of the states lies in shells that aren't named, such as most elements' outer s, or in no orbital, as between the atoms. Most metals' empty p shells aren't projected on, so their neighbours' counts and shares take in part of that weight.", "These states are calculated without spin–orbit coupling, which would split Ir 5d.", "The remaining notes are on the crystal's structure and ground state.", "r²SCAN puts the magnetic metals Cr, Fe and Co too low in energy beside many of their compounds, so one that has been made can seem unstable, most of all where that element is among its competing phases.", "r²SCAN can give a metal moments that are too large, or that the real one lacks, and can choose the wrong order."], "caution": "The crystal's structure or ground state is in some doubt; see the notes after the results.", "values": {"filled_shells": {"Fe 3d": {"electrons_per_atom": 6.5, "centre_eV": -3.48, "lower_mark_eV": -5.9, "upper_mark_eV": -0.9}, "Ir 5d": {"electrons_per_atom": 7.9, "centre_eV": -3.63, "lower_mark_eV": -6.4, "upper_mark_eV": -0.8}}, "states_at_the_fermi_level_per_eV_per_atom": 0.62, "mean_states_per_eV_per_atom_in_ranges_from_the_fermi_level": {"−1.5 to 0 eV": 1.09, "−0.3 to 0 eV": 0.8, "0 to 0.3 eV": 0.58, "0 to 1.5 eV": 0.92}, "shares_at_the_fermi_level_percent": {"Ir 5d": 72, "Fe 3d": 19, "the rest": 9}, "states_at_the_fermi_level_per_eV_per_atom_of_its_element": {"Fe 3d": 0.47, "Ir 5d": 0.6}}, "structure": {"cell": {"a": 3.813, "c": 7.587}, "sites": [["Fe", "2a", 0, 0, 0], ["Ir", "2b", 0, 0, 0.5], ["Ir", "4d", 0, 0.5, 0.25]], "relaxed_in": "r²SCAN", "starting_structure": "a calculated one from the Materials Project"}, "ground_state": {"method": "r²SCAN", "program": "our DFT code", "energy_above_hull_meV_per_atom": 16, "magnetic_order": "ferromagnetic"}, "notes_on_the_results": {"notes": ["Within 1.5 eV of the Fermi level the density of states, per eV and atom and averaged over about 0.1 eV, is highest (1.43) at −1.05 eV. Within 1.5 eV of the Fermi level it is lowest (0.57) at +0.10 eV.", "The remaining notes are on the crystal's structure and ground state.", "A non-collinear magnetic order, of which none was calculated, is likely to be lower."]}, "run_times": {"this_property": ["Our DFT code, r²SCAN single point with density of states (4 atoms, 10×10×10 k-mesh, 19×19×19 k-mesh for the density of states, spin-polarised): 22 s on 16 vCPUs (AMD EPYC)."]}}